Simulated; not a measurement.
{"formula": "SrGeO3", "space_group": "P-1", "property": "point defect", "of": {"defect": "Ge vacancy", "site": ["Ge", "2i", 0.2546, 0.7949, 0.7108]}, "method": {"name": "HSE06 supercell at one k-point, with the atoms held where r²SCAN left them after a search in PBEsol, and corrected for its size", "program": "VASP 6.6.1, with our DFT code for the band gap and the permittivities, and pydefect 0.10.1 for the correction"}, "notes": ["At a charge of −2 or above, the vacancy's holes can bond the anions around it in many ways. So further starting structures brought those anions together, or moved one towards the empty site. The most promising new structures, if any, were also relaxed in r²SCAN, and count where it finds them clearly lower. A still lower one isn't ruled out.", "Only the nearest neighbours are listed, so longer bonds may be left out.", "The remaining notes are on the crystal's structure and ground state.", "The gap in r²SCAN is typically 20 to 30% too narrow, by our tests."], "caution": "Some of these results are doubtful; see the notes after them.", "structure": {"cell": {"a": 8.664, "b": 9.956, "c": 11.178, "alpha": 73.93, "beta": 89.95, "gamma": 77.87}, "sites": [["Sr", "2i", 0.0681, 0.1484, 0.1562], ["Sr", "2i", 0.1011, 0.1488, 0.5155], ["Sr", "2i", 0.2483, 0.4979, 0.0105], ["Sr", "2i", 0.2486, 0.5023, 0.5087], ["Sr", "2i", 0.4153, 0.8501, 0.3371], ["Sr", "2i", 0.4237, 0.8425, 0.9858], ["Ge", "2i", 0.0032, 0.4952, 0.7507], ["Ge", "2i", 0.1056, 0.7909, 0.2165], ["Ge", "2i", 0.2406, 0.2034, 0.861], ["Ge", "2i", 0.2546, 0.7949, 0.7108], ["Ge", "2i", 0.4, 0.2037, 0.359], ["Ge", "2i", 0.4972, 0.5068, 0.7487], ["O", "2i", 0.0037, 0.5866, 0.86], ["O", "2i", 0.0426, 0.4141, 0.4035], ["O", "2i", 0.0774, 0.8963, 0.635], ["O", "2i", 0.0903, 0.1094, 0.8434], ["O", "2i", 0.1234, 0.6265, 0.178], ["O", "2i", 0.1308, 0.7631, 0.3757], ["O", "2i", 0.1849, 0.3684, 0.7403], ["O", "2i", 0.2308, 0.8965, 0.1409], ["O", "2i", 0.2436, 0.76, 0.8708], ["O", "2i", 0.2507, 0.2393, 0.0035], ["O", "2i", 0.2732, 0.1024, 0.3294], ["O", "2i", 0.3148, 0.6288, 0.6745], ["O", "2i", 0.3675, 0.2398, 0.5009], ["O", "2i", 0.3836, 0.3672, 0.2382], ["O", "2i", 0.4015, 0.8937, 0.6467], ["O", "2i", 0.42, 0.0971, 0.8444], ["O", "2i", 0.4539, 0.5865, 0.3588], ["O", "2i", 0.4949, 0.4154, 0.903]], "relaxed_in": "r²SCAN", "starting_structure": "a measured one from the Crystallography Open Database"}, "values": {"host_band_gap_eV": 5.25, "stable_charges": null, "transition_levels": [{"charges": "+2/0", "above_valence_band_eV": null, "below_conduction_band_eV": null}, {"charges": "0/-1", "above_valence_band_eV": null, "below_conduction_band_eV": null}, {"charges": "-1/-3", "above_valence_band_eV": null, "below_conduction_band_eV": null}, {"charges": "-3/-4", "above_valence_band_eV": 4.21, "below_conduction_band_eV": 1.04}]}, "ground_state": {"method": "r²SCAN", "program": "our DFT code", "energy_above_hull_meV_per_atom": 0, "magnetic_order": "none"}, "notes_on_the_results": {"notes": ["Charges from +2 to −4 were calculated, in a supercell of 120 atoms whose images lie 11.7 Å apart. There, at one mean-value k-point, away from Γ, VASP relaxed 58 defect structures with PBEsol, and then, with r²SCAN, the best at each charge that the defect held. A relaxation stops, often at its first step in the second functional, once it is predicted to gain under 4 meV more in the first or 8 meV in the second, and that gain is counted. One that runs out of steps may have up to 50 meV left. The size correction (after Kumagai and Oba) uses a static permittivity of 8.2 to 10.4 by axis. Of three sites it is on the one that is lowest at a charge of −4, by 0.25 and 1.62 eV in PBEsol. Its other charges were started only there, and on another site its levels may differ. Of the six sites that Ge has, only three were calculated.", "VASP then ran HSE06 on seven of the defect's structures and on the perfect cell, with the atoms held. Those are the states that were stable in r²SCAN or might become so, and the hybrid hasn't tested any other charge. The valence-band top is the perfect cell's highest level, moved by r²SCAN's step from its k-point to the true top, and the gap of 5.2 eV is HSE06's by our DFT code.", "The study in r²SCAN has these doubts. The closed shell at a charge of −2 came out unstable beside a stable open one, from whose structure it wasn't started. So a lower form or spin of it may have been missed, and its energy and levels aren't settled. A separate search, for the crystal's neutral vacancies, which our DFT code relaxed from a learned potential's guesses, found this defect lower, with a formation energy at the valence-band top of 3.69 eV at a charge of 0, though perhaps on another site. So a stable charge or a level may be missing or wrong here. The hybrid ran only on its structures, so a level beside a charge of −2 isn't settled here either.", "A hybrid can put a charge's structures and spins in another order than r²SCAN does, and tends to favour bonds between anions. So any other one that r²SCAN had relaxed was to be repeated too, if by r²SCAN's differences of energy it would come within 0.2 eV of being stable in HSE06, or within 0.8 eV where it has more such bonds than r²SCAN's choice. That added two runs, at a charge of +2 and −1, but none of them changes the stable states.", "A charge between +2 and 0 may be stable too. (−3/−4) lies 4.21 eV above the valence-band top and 1.04 eV below the conduction-band bottom.", "At a charge of −4, one O atom nearby moves 1.8 Å away from the site, and then has 1 Ge at 1.89 Å and 3 Sr at 2.46 to 2.50 Å, while one other O atom moves 1.1 Å away from the site. At a charge of −3, with one unpaired electron and 94% of the atoms' spin on one O, one O atom nearby moves 1.8 Å away from the site, and then has 1 Ge at 1.90 Å and 3 Sr at 2.44 to 2.49 Å, while one other O atom moves 0.9 Å away from the site. At a charge of −1, with one unpaired electron and 97% of the atoms' spin on two O, one O atom nearby moves 2.2 Å, into the empty site, and then has 1 O at 1.37 Å. At a charge of 0, one O atom nearby moves 1.9 Å, into the empty site, and then has 2 O at 1.44 to 1.48 Å. At a charge of +2, one O atom nearby moves 1.8 Å, into the empty site, and then has 2 O at 1.43 to 1.46 Å, while one other O atom moves 1.8 Å, and 4 atoms have between them formed 3 O–O bonds of 1.43 to 1.46 Å.", "At a charge of −1, HSE06 leaves a force of 1.5 eV/Å, net of any in the perfect cell, on an atom, so that state might gain up to some tenths of an eV by relaxing.", "HSE06 often makes so wide a gap too narrow, by a few tenths of an eV or, in the widest, by over 2 eV, so levels may lie further from one edge or both than is given, and one just inside the true gap may be missed.", "At some charges this defect may have a lower structure than the one that is described here, on this site or another. So the values that this is likeliest to change aren't given, and the others are for the structures that were found."], "on_the_method": {"known_error": "This sort of defect wasn't checked systematically, but donors' levels deeper than 0.1 eV were 0.3 eV from measured ones on average, and anion vacancies' 0.5 eV."}}, "run_times": {"this_property": ["Our DFT code, r²SCAN single point (60 atoms, 12 k-points): 23 s on 4 vCPUs (Intel Xeon 6975P-C).", "Our DFT code, HSE06 single point with band energies (60 atoms, 8 k-points, bands at 1 k-point): 7.6 min on 32 vCPUs (Intel Xeon).", "Our DFT code, r²SCAN single point with band energies (60 atoms, 24 k-points, bands at 4 k-points): 90 s on 4 vCPUs (Intel Xeon 6975P-C).", "Our DFT code, r²SCAN DFPT Γ-point phonons, permittivity and Born charges with their ground state (60 atoms, 12 k-points, further k-points of its own for the field's response): 6.8 min on 16 vCPUs (AMD EPYC).", "pydefect, finite-size charge corrections, 62 runs: 2 to 4 s each on 4 vCPUs, summing to 2.7 min.", "Its runs, timed or not, include those on the perfect crystal, and the semilocal search for the defect's structures."]}}